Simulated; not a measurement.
{"formula": "Zr3Mn2Fe", "space_group": "P4/mmm", "property": "magnetocrystalline anisotropy and orbital moments", "method": {"name": "r²SCAN with spin–orbit coupling, in the projected form, by second variation, summed by tetrahedra", "program": "dft", "known_error": "On 20 ferromagnetic metals in our tests, given their measured structures and orders, it had the measured easy direction for 16 and the anisotropy constant within a factor of two for 10, but another order can reverse its sign. r²SCAN has no unique form for spins that can tilt. On 60 random magnets with small cells, in the DFT code but with smearing, older PAW data and coarser k-meshes, the spin–orbit part in its multicollinear form, which we trust less, differed from the projected form's by a median of 21%, and had the other sign for 6. In the projected form, second variation came within 10% of self-consistent runs for 56 of the 58 of those that had both."}, "notes": ["The anisotropy field is 2K/M, the magnetic hardness is √(K/μ₀M²), and the bound on the energy product is for a coercivity as large as that field.", "The anisotropy is for 0 K, and includes the dipolar energy. We haven't tested the orbital moments against measurements.", "An element's sites are numbered as they come in the structure.", "The remaining notes are on the crystal's structure and ground state.", "r²SCAN puts the magnetic metals Cr, Fe and Co too low in energy beside many of their compounds, so one that has been made can seem unstable, most of all where that element is among its competing phases.", "r²SCAN can give a metal moments that are too large, or that the real one lacks, and can choose the wrong order.", "r²SCAN's large moments on Mn made several metals' volumes over 5% too large in our tests."], "values": {"anisotropy_constant_MJ_per_m3": 0.83, "anisotropy_energy_meV_per_magnetic_atom": 0.19, "easy_axis": "c", "direction_is_clear_of_the_k_point_error": true, "anisotropy_field_T": 3.2, "magnetic_hardness_parameter": 1.56, "bound_on_the_energy_product_kJ_per_m3": 86, "spin_magnetisation_T": 0.66, "orbital_moments_μB": {"spins along c": {"Zr1": -0.031, "Zr2": -0.024, "Mn": -0.01, "Fe": 0.037}, "spins along a": {"Zr1": -0.022, "Zr2": -0.02, "Mn": -0.003, "Fe": 0.036}}}, "structure": {"cell": {"a": 3.233, "c": 10.427}, "sites": [["Zr", "1a", 0, 0, 0], ["Zr", "2g", 0, 0, 0.3494], ["Mn", "2h", 0.5, 0.5, 0.1759], ["Fe", "1d", 0.5, 0.5, 0.5]], "relaxed_in": "r²SCAN", "starting_structure": "a guess, made by putting other elements into a known structure and scaling its cell"}, "ground_state": {"method": "r²SCAN", "program": "dft", "energy_above_hull_meV_per_atom": 119, "magnetic_order": "ferrimagnetic"}, "notes_on_the_results": {"notes": ["Spin–orbit coupling is added to the collinear state by second variation. In r²SCAN the spin moments within atomic spheres are Zr1 −0.61, Zr2 −0.54, Mn 3.66, Fe 1.82 μB. The magnetic atoms are taken to be those of Mn and Fe.", "The easy axis is c. Spins at right angles to it, along a, cost 0.189 meV per magnetic atom more, so K = 0.83 MJ/m³, to within about 0.10 from the k-points and how they are summed.", "In meV per magnetic atom, the energy along a less that along c is made of +0.201 from spin–orbit coupling in second variation with smearing, +0.013 from removing the smearing and −0.025 from the dipolar fields between the atoms (without a sample's shape). Half the change in each element's spin–orbit energy is Zr +0.187, Mn −0.003, Fe +0.010. That splits what two elements cause together equally between them, and would add up to the first part if second order were exact.", "Orbital moments are means over a site's atoms, projected on orthogonalised (Löwdin) atomic orbitals, in second variation, and positive where parallel to the atom's spin.", "The dipolar part is summed over the spin density of the run without spin–orbit coupling. It leaves out each atom's field on itself, taking an atom to be all the points that lie nearest to it.", "In its projected form, r²SCAN sees the spin density only along the direction that is being tested, so a tilt of the spins away from that direction has no exchange field.", "The finest k-mesh has 3,456 points. The directions' energies are summed on it by tetrahedra, which have no smearing but converge more slowly with the k-mesh. The density, the spin and orbital moments and the elements' shares have a Gaussian smearing of 0.1 eV. The PAW data and the cutoff, of 561 eV, are the defaults of the DFT code."]}, "run_times": {"this_property": ["r²SCAN single point (6 atoms, 432 k-points, spin-polarised): 75 s on 4 vCPUs (Intel Xeon).", "NumPy and SciPy, dipolar sum over the spin density: 9 s on 4 vCPUs (Intel Xeon).", "r²SCAN single point with force-theorem magnetic anisotropy, continued from the converged state (6 atoms, 432 k-points, 3,456-point k-mesh for the non-self-consistent bands, spin-polarised): 3.2 min on 4 vCPUs (Intel Xeon).", "Together these used 18 vCPU-minutes."]}}